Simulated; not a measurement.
{"formula": "V6NS2", "space_group": "C2/m", "property": "magnetocrystalline anisotropy and orbital moments", "method": {"name": "r²SCAN with spin–orbit coupling, in the projected form, by second variation, summed by tetrahedra, without the spins' canting", "program": "dft", "known_error": "On 20 ferromagnetic metals in our tests, given their measured structures and orders, it had the measured easy direction for 16 and the anisotropy constant within a factor of two for 10, but another order can reverse its sign. r²SCAN has no unique form for spins that can tilt. On 60 random magnets with small cells, in the DFT code but with smearing, older PAW data and coarser k-meshes, the spin–orbit part in its multicollinear form, which we trust less, differed from the projected form's by a median of 21%, and had the other sign for 6."}, "notes": ["In the calculated order, spins are opposed in all of the V3–V3 pairs at 2.47 Å and in none of the V1–V3 pairs at 2.81 Å. An element's sites are numbered as they come in the structure. The real crystal's pattern can be another.", "The anisotropy is for 0 K, and includes the dipolar energy. We haven't tested the orbital moments against measurements."], "caution": "The crystal's structure or ground state is in some doubt; see the notes after the results.", "structure": {"cell": {"a": 9.735, "b": 3.127, "c": 7, "beta": 91}, "sites": [["V", "4i", 0.0449, 0, 0.7156], ["V", "4i", 0.3535, 0, 0.567], ["V", "4i", 0.3776, 0, 0.9496], ["N", "2a", 0, 0, 0], ["S", "4i", 0.2643, 0, 0.2437]], "relaxed_in": "r²SCAN", "starting_structure": "a calculated one from the Alexandria database"}, "values": {"anisotropy_constant_MJ_per_m3": 0.012, "anisotropy_energy_meV_per_magnetic_atom": 0.0019, "easy_axis": "b", "hard_axis": "[0.73 0 1]", "direction_is_clear_of_the_k_point_error": false, "orbital_moments_μB": {"spins along b": {"V1": -0.008, "V2": -0.003, "V3": -0.005}, "spins along [−0.71 0 1]": {"V1": -0.007, "V2": -0.003, "V3": -0.011}}}, "ground_state": {"method": "r²SCAN", "program": "dft", "energy_above_hull_meV_per_atom": 147, "magnetic_order": "antiferromagnetic", "kind_of_order_is_decided_in_this_method": false}, "notes_on_the_results": {"notes": ["Spin–orbit coupling is added to the collinear state by second variation. In r²SCAN the spin moments within atomic spheres are V1 ±0.42, V2 ±0.28, V3 ±0.69 μB.", "The easiest direction comes out as b. Spins along [−0.71 0 1] cost 0.0019 meV per magnetic atom more, and along [0.73 0 1], the hardest, 0.0075. The barrier between the first two is K = 0.012 MJ/m³, to within about 0.061 from the k-points and how they are summed. K is too near its error, so which direction is easier isn't settled.", "In meV per magnetic atom, the energy along [−0.71 0 1] less that along b is made of −0.0014 from spin–orbit coupling in second variation with smearing, +0.0013 from removing the smearing and +0.0020 from the dipolar fields between the atoms (without a sample's shape). Half the change in each element's spin–orbit energy is V −0.0013, N +0.0000, S −0.0001. That splits what two elements cause together equally between them, and would add up to the first part if second order were exact. The shares leave out what removing the smearing adds, so they are at best a rough guide to which element causes the anisotropy.", "Orbital moments are means over a site's atoms, projected on orthogonalised (Löwdin) atomic orbitals, in second variation, and positive where parallel to the atom's spin.", "The dipolar part is summed over the spin density of the run without spin–orbit coupling. It leaves out each atom's field on itself, taking an atom to be all the points that lie nearest to it. With touching spheres as the atoms, it would be +0.0016 meV per magnetic atom, in place of +0.0020.", "In its projected form, r²SCAN sees the spin density only along the direction that is being tested, so a tilt of the spins away from that direction has no exchange field. Symmetry lets the spins cant when they lie along some of these directions. The projected form leaves out the energy of that canting, which can exceed the whole anisotropy, and reverse its sign.", "The finest k-mesh has 3,072 points. The directions' energies are summed on it by tetrahedra, which have no smearing but converge more slowly with the k-mesh. The density, the spin and orbital moments and the elements' shares have a Gaussian smearing of 0.1 eV. The PAW data and the cutoff, of 561 eV, are the defaults of the DFT code.", "The remaining notes are on the crystal's structure and ground state.", "The magnetic order is undecided, since the lowest states are too close to rank with confidence. DFT often gives a metal weak moments that the real one lacks, so this one's may not be real."]}, "run_times": {"this_property": ["r²SCAN single point (9 atoms, 384 k-points, spin-polarised): 54 s on 4 vCPUs (Intel Xeon).", "NumPy and SciPy, dipolar sum over the spin density: 4 s on 4 vCPUs (Intel Xeon).", "r²SCAN single point with force-theorem magnetic anisotropy, continued from the converged state (9 atoms, 384 k-points, 3,072-point k-mesh for the non-self-consistent bands, spin-polarised): 8.8 min on 4 vCPUs (Intel Xeon).", "Together these used 39 vCPU-minutes."]}}